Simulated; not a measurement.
{"formula": "LiH2C5O4", "space_group": "P-1", "property": "Seebeck coefficient against doping and temperature", "of": {"carriers": "holes"}, "method": {"name": "Boltzmann equation at a constant relaxation time, on HSE06's bands with spin–orbit coupling", "program": "The DFT code and BoltzTraP2 26.3.1", "known_error": "In our only tests with gaps over 1 eV in r²SCAN, on three oxides and TiCoSb, whose gaps reach 2.2 eV, it fell short of all 14 measured coefficients, typically by a third. Our tests had bands that were fitted to HSE06's levels at fewer k-points."}, "notes": ["Each mass is that of one parabolic band with as many holes and the same conductivity or Seebeck coefficient.", "The values without an axis are for grains of all orientations side by side. In so low a symmetry the axes are the conductivity's principal ones, which are found anew at each doping and temperature.", "While one sign of carrier conducts, the coefficient depends on how the relaxation time changes with energy, and not on its length. The second set of values has scattering in proportion to the density of states, which in doped crystals missed measurements by more, nearly always falling short, and sometimes had the wrong sign.", "Doping only moves the Fermi level in the static crystal's bands, which is crude at 10²¹ per cm³. Phonon drag and polarons are left out, and whether the crystal can be so doped or so heated isn't calculated.", "The remaining notes are on the crystal's structure and ground state.", "The gap in r²SCAN is typically 20 to 30% too narrow, by our tests."], "caution": "Some of these results are doubtful; see the notes after them.", "values": {"net_doping_per_cm3": [1e+18, 1e+19, 1e+20, 1e+21], "seebeck_coefficient_microvolt_per_K": {"300 K": [739, 540, 342, 142], "600 K": [775, 576, 378, 175], "900 K": [797, 599, 400, 199]}, "seebeck_coefficient_with_scattering_by_density_of_states_microvolt_per_K": {"300 K": [730, 531, 335, 148], "600 K": [781, 582, 384, 184], "900 K": [809, 611, 412, 213]}, "seebeck_coefficient_by_axis_microvolt_per_K": {"best conducting": {"300 K": [750, 552, 353, 152], "600 K": [782, 584, 385, 181], "900 K": [803, 605, 406, 204]}, "second": {"300 K": [700, 502, 304, 103], "600 K": [747, 549, 350, 149], "900 K": [772, 574, 375, 174]}, "third": {"300 K": [731, 533, 334, 125], "600 K": [752, 553, 354, 144], "900 K": [771, 572, 373, 169]}}, "conductivity_over_relaxation_time_1e18_per_ohm_m_s": {"300 K": [0.0029, 0.029, 0.29, 2.6], "600 K": [0.0021, 0.021, 0.21, 1.9], "900 K": [0.0016, 0.016, 0.16, 1.5]}, "conductivity_over_relaxation_time_by_axis_1e18_per_ohm_m_s": {"best conducting": {"300 K": [0.0064, 0.064, 0.64, 6.0], "600 K": [0.005, 0.05, 0.49, 4.6], "900 K": [0.004, 0.04, 0.4, 3.7]}, "second": {"300 K": [0.0018, 0.018, 0.17, 1.3], "600 K": [0.00097, 0.0097, 0.095, 0.79], "900 K": [0.00067, 0.0066, 0.066, 0.57]}, "third": {"300 K": [0.00055, 0.0055, 0.054, 0.47], "600 K": [0.00035, 0.0035, 0.034, 0.29], "900 K": [0.00024, 0.0024, 0.023, 0.2]}}, "fermi_level_below_the_valence_band_top_eV": {"300 K": [-0.17, -0.11, -0.05, 0.02], "600 K": [-0.39, -0.27, -0.15, -0.01], "900 K": [-0.61, -0.43, -0.25, -0.06]}, "conductivity_mass_in_electron_masses": {"300 K": [9.7, 9.7, 9.8, 11], "600 K": [13, 13, 14, 15], "900 K": [17, 17, 17, 19]}, "seebeck_mass_in_electron_masses": {"300 K": [6.7, 6.7, 6.6, 5.7], "600 K": [4.4, 4.4, 4.4, 3.8], "900 K": [3.5, 3.5, 3.5, 3.2]}, "highest_power_factor_over_relaxation_time_1e10_W_per_m_K2_s": {"300 K": 5.7, "600 K": 5.9, "900 K": 5.9}, "doping_at_that_power_factor_per_cm3": {"300 K": 6e+20, "600 K": 8e+20, "900 K": 1e+21}, "seebeck_coefficient_at_that_power_factor_microvolt_per_K": {"300 K": 190, "600 K": 196, "900 K": 199}, "gap_of_these_bands_eV": 4.24}, "structure": {"cell": {"a": 5.067, "b": 7.146, "c": 7.271, "alpha": 83.01, "beta": 75.9, "gamma": 81.79}, "sites": [["Li", "2i", 0.2494, 0.0308, 0.387], ["H", "2i", 0.1775, 0.1654, 0.0439], ["H", "2i", 0.3523, 0.4382, 0.3339], ["C", "2i", 0.0985, 0.3135, 0.0262], ["C", "2i", 0.1472, 0.6208, 0.8538], ["C", "2i", 0.2501, 0.4278, 0.8815], ["C", "2i", 0.2762, 0.7684, 0.7056], ["C", "2i", 0.4934, 0.6768, 0.2317], ["O", "2i", 0.1217, 0.8976, 0.6405], ["O", "2i", 0.2997, 0.5827, 0.3378], ["O", "2i", 0.4643, 0.2412, 0.3427], ["O", "2i", 0.467, 0.8507, 0.2205]], "relaxed_in": "r²SCAN", "starting_structure": "a measured one from the Crystallography Open Database"}, "ground_state": {"method": "r²SCAN", "program": "dft", "energy_above_hull_meV_per_atom": 135, "magnetic_order": "none"}, "notes_on_the_results": {"notes": ["The holes are so heavy that they may hop rather than move in bands, which the calculation assumes.", "HSE06's levels were calculated at every k-point. A rough fit to them, from r²SCAN's bands, served only to choose the first of those k-points.", "The bands have a gap of 4.24 eV, against a gap of 3.34 eV in r²SCAN with spin–orbit coupling.", "Within 0.3 eV of their top, the valence bands have maxima at the zone-boundary point k = (0.5, 0, 0.5) (one valley) and at the zone-boundary point k = (0.5, 0.5, 0) (one valley, 0.22 eV lower). Here k is in the reciprocal axes of the conventional cell. Valleys with a barrier of under 15 meV between them count as one. Where two bands cross, the interpolation can make the crossing look like a valley.", "The sums count the calculated bands' states within 1.2 eV of the band edges, with BoltzTraP2's limit on the Fermi function's argument (fd._FD_XMAX) set to 60. For the second set, our script finds the mean squared velocity at each energy in bins of 0.005 meV, on up to eight randomly shifted k-meshes.", "BoltzTraP2 interpolated the bands from 86 k-points that symmetry leaves distinct, and misses further points near the edges by about 1 meV. As a check, the sums were repeated with those further points in the interpolation, with other random shifts. That changes the given tables of Seebeck coefficients and conductivities by 1% or less, with a coefficient's size taken as at least 86 μV/K and at most 500.", "The highest power factor is sought among the dopings of 10¹⁷ to 10²¹ per cm³ that give the coefficient the carriers' own sign, and leave the Fermi level within 0.5 eV of the gap. At 900 K it is still rising at one of those limits."]}, "run_times": {"this_property": ["r²SCAN+SOC single point with band energies, 4 runs (24 atoms, 40 k-points): from 9 s (bands at 29 k-points) to 56 s (bands at 86 k-points) on 16 vCPUs, summing to 2.0 min.", "Gaussian-process model of a hybrid's correction to the bands, 5 runs: 1 to 4 s each on 4 vCPUs (Intel Xeon), summing to 11 s.", "HSE06+SOC single point with band energies, 4 runs (24 atoms, 18 k-points, light settings): from 33 s (bands at 14 k-points) to 49 s (bands at 18 k-points) on 16 vCPUs (AMD EPYC), summing to 2.6 min.", "HSE06+SOC single point with band energies (24 atoms, 18 k-points, bands at 147 k-points, light settings): 29 min on 16 vCPUs (Intel Xeon).", "BoltzTraP2, band interpolation and Boltzmann transport, 2 runs (24 atoms, 10 bands): 16 s (86 irreducible k-points) and 19 s (126 irreducible k-points) on 4 vCPUs (AMD EPYC).", "BoltzTraP2, band interpolation and search for valleys (24 atoms, 10 bands, 86 irreducible k-points): 3 s on 4 vCPUs (AMD EPYC).", "Together these used 9.1 vCPU-hours."]}}